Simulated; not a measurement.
{"formula": "ZnF2", "space_group": "P4_2/mnm", "property": "a first look at the mean thermal expansion and, from orthorhombic up, each axis's", "method": {"name": "quasi-harmonic phonons in a learned potential, starting from the crystal as relaxed in r²SCAN", "program": "the learned potential PET-OMAD", "settings": {"potential": "PET-OMAD"}, "run_in": "PET-OMAD", "by_quantity": ["bulk modulus: PET-OMAD, Reuss's bound at 300 K, on a structure that the potential relaxed and DFT didn't", "Grüneisen parameter: PET-OMAD, quasi-harmonic to first order, on a structure that the potential relaxed and DFT didn't, at 300 K", "heat capacity: PET-OMAD, quasi-harmonic to first order, at constant pressure, on a structure that the potential relaxed and DFT didn't, at 300 K", "linear thermal expansion: PET-OMAD, quasi-harmonic to first order, on a structure that the potential relaxed and DFT didn't, at 300 K; a mean over directions", "mean linear thermal expansion: PET-OMAD, quasi-harmonic to first order, on a structure that the potential relaxed and DFT didn't; a mean over directions"], "in_general": "The potential, not DFT, relaxes the crystal, whose phonons are calculated with it pulled and pushed. Grüneisen's relation gives the expansion, at the volume of 0 K. A potential's phonons can change erratically with strain. Which axis expands most is often wrong. The potential gives the forces and stresses. Our own scripts relax the crystal and take its compliance and force constants by finite differences, phonopy interpolates those, and the scripts sum over the modes.", "caveats": ["In our test PET-OMAD ranked the axes rightly for only 11 of 22 crystals. It leaves out electrons, spins, defects, melting and other changes of phase, and any anharmonicity beyond the modes' shift with strain.", "This first-order formula was chosen here over the full quasi-harmonic one because it matched measured expansions better, and this crystal may have been among those compared."]}, "caution": "Some of these results are doubtful; see the notes after them.", "structure": {"cell": {"a": 4.704, "c": 3.126}, "sites": [["Zn", "2a", 0, 0, 0], ["F", "4f", 0.3032, 0.3032, 0]], "relaxed_in": "r²SCAN", "starting_structure": "a measured one from the Crystallography Open Database"}, "values": {"mean_linear_thermal_expansion_at_300_K_by_a_learned_potential_in_10⁻⁶/K": 8.4, "mean_linear_thermal_expansion_from_300_to_1000_K_by_a_learned_potential_in_10⁻⁶/K": 10.0, "mean_Grüneisen_parameter_at_300_K_by_a_learned_potential": 0.82, "thermal_pressure_coefficient_at_300_K_by_a_learned_potential_in_MPa/K": 2.55, "Reuss_bulk_modulus_at_300_K_by_a_learned_potential_in_GPa": "98.6 (and 106.9 at 0 K without vibrations)", "heat_capacity_at_constant_pressure_at_300_K_by_a_learned_potential_in_J/(K·mol_of_atoms)": 22.0, "thermal_expansion_along_a_at_300_K_by_a_learned_potential_in_10⁻⁶/K": 15.7, "thermal_expansion_along_b_at_300_K_by_a_learned_potential_in_10⁻⁶/K": 15.7, "thermal_expansion_along_c_at_300_K_by_a_learned_potential_in_10⁻⁶/K": -6.2}, "notes_on_the_results": {"notes": ["Thermal expansion, quasi-harmonic to first order, in the learned potential PET-OMAD, which learned PBEsol. The potential itself relaxed the crystal, to 11.62 Å³ per atom, and every value here is for that structure, which DFT didn't relax. The phonons are on a dense mesh, with the crystal pulled and pushed a little. The axes are those of its cell in P4_2/mnm, with a = 4.72 and c = 3.13 Å. The values along them are very unsure: the length of our pulls alone can part two equivalent directions by 10 × 10⁻⁶/K, as it did when hcp Zr was treated as orthorhombic. In our test PET-OMAD ranked the axes rightly for only 11 of 22 crystals. It leaves out electrons, spins, defects, melting and other changes of phase, and any anharmonicity beyond the modes' shift with strain.", "At 300 K the mean linear coefficient is 8.4 × 10⁻⁶/K: 15.7 across c and −6.2 along c. The mean coefficient is 1.4 at 100 K, 6.3 at 200 K, 9.3 at 400 K, 9.8 at 500 K, 10.3 at 700 K and 10.5 at 1000 K, and averages 10.0 from 300 to 1000 K. The modes and the stiffness are kept as at 0 K, so a real crystal's coefficient usually rises further when hot.", "At 300 K the coefficient is the mean Grüneisen parameter, 0.82, times the heat capacity, 3.10 J/(K cm³), over three times the bulk modulus, 101.3 GPa by Reuss's bound, all at the volume that zero-point motion gives at 0 K. The first two multiply to the thermal pressure coefficient, by which the pressure rises at fixed volume: 2.55 MPa/K.", "The lowest third of the modes, at 117 cm⁻¹ on average and with 51% of their kinetic energy on F, have a Grüneisen parameter of −0.46, and add −1.7 × 10⁻⁶/K to the mean coefficient. For the middle third (227 cm⁻¹, 60% on F) those are 1.29 and 4.5, and for the highest (386 cm⁻¹, 89% on F) 1.92 and 5.6.", "Modes with a negative Grüneisen parameter, which stiffen as the crystal swells, take 2.8 × 10⁻⁶/K from the mean coefficient, which is 25% of what the rest adds. They lie at 91 cm⁻¹ on average, with 74% of their kinetic energy on F.", "If the cell were held, the thermal pressure would grow by 2.68 across c and 1.62 along c, in MPa/K. The compliances that turn that into strain, at the volume of 0 K, are S₁₁ + S₁₂ = 8.17, S₁₃ = −3.83 and S₃₃ = 8.84 per TPa.", "Zero-point motion changes the static crystal's volume by +0.84%, and warming to 300 K by a further +0.34%. That takes the bulk modulus from the static crystal's 106.9 GPa to 98.6. The heat capacity at 300 K is 21.9 J/(K·mol of atoms) at constant volume, and 22.0 at constant pressure."], "on_the_method": {"caveats": ["The phonons are on a dense mesh, with the crystal pulled and pushed a little. The axes are those of its cell in P4_2/mnm, with a = 4.72 and c = 3.13 Å. The values along them are very unsure: the length of our pulls alone can part two equivalent directions by 10 × 10⁻⁶/K, as it did when hcp Zr was treated as orthorhombic."]}}, "run_times": {"this_calculation": ["The learned potential PET-OMAD, relaxation (6 atoms): 21 s on 4 vCPUs (AMD EPYC).", "The learned potential PET-OMAD, relaxation, and quasi-harmonic phonons in supercells (6-atom unit cell): 80 s on 4 vCPUs (AMD EPYC).", "Together these used 6.7 vCPU-minutes."]}}